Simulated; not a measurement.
{"material": "amorphous Zr₀.₇Er₀.₃O₁.₈₅ on Si", "family": "amorphous insulators on silicon, germanium and other cubic channels", "design": {"channel": "Si", "host": "Zr", "guest": "Er", "share": 0.3, "nitrogen": 0}, "what": "one periodic stack of amorphous Zr₀.₇Er₀.₃O₁.₈₅ and Si(001), with two interfaces", "formula": "Er12Zr28O90Si88", "method": "A stack is periodic, with two abrupt interfaces on Si(001), and has no native oxide, interlayer, hydrogen or fixed charge. The insulator has just enough extra anions to take the electrons of the faces' cut bonds. The insulator was melted and quenched between the faces by the learned potential PET-MAD, with every mass set to 25 u, under restraints that keep the channel whole, its back bonds free of anions, the anions apart and the film unpolarised. Then r²SCAN relaxed it for up to about eight steps at one k-point, with the channel's inner planes held, and lined up the two sides by the potentials at their atoms. The insulator's edges are medians over 6 cells of the glass alone, which PET-MAD quenched and r²SCAN relaxed. They are from PBE0 with 1/ε∞ of exact exchange, in one snapshot of PET-MAD's zero-point and 300 K vibrations. The channel's edges are HSE06's at r²SCAN's lattice, with the valence edge raised as spin–orbit coupling raises r²SCAN's. The code is our DFT code, but for the channel's lattice and spin–orbit shift and the glass's ε∞, which are VASP's.", "check_against_measurements": {"summary": "This method failed its check, against internal photoemission from one group on 12 channels and photoemission from seven groups on silicon. Between channels, a change in the insulator's conduction edge over the channel's valence edge was 0.68 eV off (root mean square), where 0.5 was allowed and predicting no change gives 0.70. A change of insulator was 0.69 eV off for electrons, against 0.64, and 0.87 for holes, against 0.92. Without silica, both were about twice as far off as predicting no change. Against internal photoemission, the conduction edges of insulators other than silica lay 0.5 eV too low on silicon, on average, and 0.5 eV too high on germanium. Barriers for holes were 0.7 eV too high on average, and Al₂O₃'s and HfO₂'s on silicon 0.9 to 2.3 eV too high. Nine of the alloy channels weren't compared, SiGe among them. The channel's gap, which the barrier for electrons subtracts, is unchecked, as are the density, the permittivity and the bonds.", "properties": {}}, "known_limit": "Where our DFT code holds a lanthanide's 4f shell in the core, it uses pslibrary's PAW files with an added f projector. That projector was set by agreement with VASP, so a repeat in VASP isn't wholly independent.", "caveats": ["The potential feels no long-range field, and it sets where the ions near the interface end up, and so the interface's dipole. Melting eight pairs again in r²SCAN moved their mean barriers by up to 0.7 eV, and the standard errors leave that out.", "A stack has a gap if r²SCAN gives it over 0.3 eV at its one k-point. The others are averaged in, and the mean is unsound if they are the majority.", "The learned potential treated Er as Y. DFT has Er with its 4f shell in the core, so the edges leave out any 4f levels.", "By our own rule, a cell is partly crystallised if its cations' strongest Bragg peak is over half a perfect crystal's. Glassy ones have 0.15 to 0.4 of it, and some lie between.", "The hybrid's gaps of these glasses can miss those of real films by about 2 eV either way. Silica's is 9.9 eV against a measured 8.9 (Afanas'ev and Stesmans, 2000)."], "why_null": "On silicon, melts by this potential put the conduction edges of Al₂O₃, AlN and ZrO₂ 0.9 to 1.7 eV below those from internal photoemission, so such melts' barriers are left null where the cations are mostly Al or mostly Zr.", "against_photoemission": "This very pair wasn't compared. In the check's ZrO₂ on Si, the insulator's conduction edge over the channel's valence edge is 0.57 eV below the median of 3 series of measurements (whose values span 1.0 eV), and the barrier for holes is 0.30 eV above the median of 3 series of measurements (whose values span 0.6 eV). This design may miss by another amount.", "this_stack": {"electron_barrier_ev": null, "hole_barrier_ev": null, "r2scan_gap_at_one_k_point_ev": 1.293}, "mean_of_all_stacks": {"electron_barrier_ev": null, "hole_barrier_ev": null, "percent_with_a_gap": 90.0}, "partly_crystallised": false, "strongest_bragg_peak_of_the_cations": 0.259, "mean_atom_of_the_channel_faces": {"bonds_to_insulator_anions": 2.0, "bonds_to_insulator_cations": 0.0, "bonds_along_the_face": 0.0, "share_with_under_four_bonds": 0.0}, "largest_force_left_ev_angstrom": 0.068, "quench_ps": 13.8, "structure_from_learned_potential": {"lattice_angstrom": [[10.88, 0.0, 0.0], [0.0, 10.88, 0.0], [0.0, 0.0, 30.301]], "sites_fractional": [["Si", 0.9766, 0.9846, 0.4486], ["Si", 0.2721, 0.2946, 0.4565], ["Si", 0.9772, 0.4813, 0.4454], ["Si", 0.2675, 0.7897, 0.4608], ["Si", 0.4956, 0.981, 0.4528], ["Si", 0.775, 0.271, 0.4427], ["Si", 0.4923, 0.4824, 0.4456], ["Si", 0.7669, 0.7751, 0.4505], ["Si", 0.1318, 0.3813, 0.4046], ["Si", 0.3764, 0.1325, 0.4129], ["Si", 0.1265, 0.8769, 0.4077], ["Si", 0.3697, 0.6335, 0.4107], ["Si", 0.623, 0.37, 0.4001], ["Si", 0.8787, 0.1242, 0.4014], ["Si", 0.6249, 0.8753, 0.4036], ["Si", 0.8706, 0.629, 0.4051], ["Si", 0.0069, 0.2517, 0.3592], ["Si", 0.2519, 0.0056, 0.3631], ["Si", 0.0032, 0.751, 0.3608], ["Si", 0.2536, 0.5085, 0.3605], ["Si", 0.4955, 0.2433, 0.3596], ["Si", 0.7492, 0.0008, 0.3584], ["Si", 0.4975, 0.7473, 0.3609], ["Si", 0.7485, 0.5029, 0.3588], ["Si", 0.125, 0.125, 0.3142], ["Si", 0.375, 0.375, 0.3142], ["Si", 0.125, 0.625, 0.3142], ["Si", 0.375, 0.875, 0.3142], ["Si", 0.625, 0.125, 0.3142], ["Si", 0.875, 0.375, 0.3142], ["Si", 0.625, 0.625, 0.3142], ["Si", 0.875, 0.875, 0.3142], ["Si", 0.0, 0.0, 0.2693], ["Si", 0.25, 0.25, 0.2693], ["Si", 0.0, 0.5, 0.2693], ["Si", 0.25, 0.75, 0.2693], ["Si", 0.5, 0.0, 0.2693], ["Si", 0.75, 0.25, 0.2693], ["Si", 0.5, 0.5, 0.2693], ["Si", 0.75, 0.75, 0.2693], ["Si", 0.125, 0.375, 0.2244], ["Si", 0.375, 0.125, 0.2244], ["Si", 0.125, 0.875, 0.2244], ["Si", 0.375, 0.625, 0.2244], ["Si", 0.625, 0.375, 0.2244], ["Si", 0.875, 0.125, 0.2244], ["Si", 0.625, 0.875, 0.2244], ["Si", 0.875, 0.625, 0.2244], ["Si", 0.0, 0.25, 0.1795], ["Si", 0.25, 0.0, 0.1795], ["Si", 0.0, 0.75, 0.1795], ["Si", 0.25, 0.5, 0.1795], ["Si", 0.5, 0.25, 0.1795], ["Si", 0.75, 0.0, 0.1795], ["Si", 0.5, 0.75, 0.1795], ["Si", 0.75, 0.5, 0.1795], ["Si", 0.125, 0.125, 0.1346], ["Si", 0.375, 0.375, 0.1346], ["Si", 0.125, 0.625, 0.1346], ["Si", 0.375, 0.875, 0.1346], ["Si", 0.625, 0.125, 0.1346], ["Si", 0.875, 0.375, 0.1346], ["Si", 0.625, 0.625, 0.1346], ["Si", 0.875, 0.875, 0.1346], ["Si", 0.001, 0.0054, 0.0894], ["Si", 0.2484, 0.2486, 0.0887], ["Si", 0.0014, 0.5003, 0.0868], ["Si", 0.2473, 0.7516, 0.0891], ["Si", 0.5091, 0.9955, 0.0902], ["Si", 0.7487, 0.2512, 0.0901], ["Si", 0.5017, 0.5037, 0.0891], ["Si", 0.7512, 0.746, 0.0881], ["Si", 0.1237, 0.3707, 0.0405], ["Si", 0.3881, 0.1257, 0.0482], ["Si", 0.1339, 0.8895, 0.0442], ["Si", 0.3711, 0.6253, 0.0443], ["Si", 0.6362, 0.3846, 0.0447], ["Si", 0.8734, 0.1305, 0.0447], ["Si", 0.6298, 0.8715, 0.042], ["Si", 0.8763, 0.6275, 0.0401], ["Si", 0.9788, 0.2636, 0.9952], ["Si", 0.2943, 0.9875, 0.0005], ["Si", 0.9884, 0.7832, 0.0027], ["Si", 0.2758, 0.474, 0.9985], ["Si", 0.4908, 0.2738, 0.0057], ["Si", 0.7765, 0.9827, 0.9989], ["Si", 0.4816, 0.7628, 0.9998], ["Si", 0.776, 0.4775, 0.9923], ["O", 0.4846, 0.9269, 0.7126], ["Zr", 0.2571, 0.4212, 0.7649], ["O", 0.1467, 0.248, 0.679], ["O", 0.6582, 0.2414, 0.7706], ["Zr", 0.5942, 0.62, 0.8999], ["O", 0.9525, 0.8388, 0.7642], ["O", 0.1933, 0.6017, 0.6344], ["O", 0.4529, 0.8893, 0.5712], ["O", 0.0074, 0.7066, 0.5743], ["O", 0.9845, 0.119, 0.8462], ["O", 0.0577, 0.7262, 0.9606], ["Zr", 0.5707, 0.9211, 0.8438], ["O", 0.7211, 0.0395, 0.8555], ["Zr", 0.7783, 0.1933, 0.8196], ["Zr", 0.0624, 0.7487, 0.6424], ["O", 0.744, 0.2436, 0.6031], ["Zr", 0.8566, 0.4437, 0.8878], ["Zr", 0.0752, 0.5474, 0.5539], ["O", 0.0731, 0.4048, 0.8813], ["O", 0.6069, 0.2653, 0.8542], ["O", 0.9263, 0.3395, 0.7104], ["Er", 0.1014, 0.7011, 0.7649], ["Zr", 0.6698, 0.8945, 0.5458], ["Zr", 0.8243, 0.0737, 0.6187], ["O", 0.246, 0.5057, 0.9472], ["O", 0.8912, 0.8263, 0.6539], ["O", 0.3504, 0.7636, 0.7536], ["O", 0.2818, 0.3561, 0.8376], ["O", 0.5922, 0.5334, 0.4804], ["O", 0.9874, 0.1172, 0.5872], ["O", 0.7465, 0.5347, 0.5936], ["O", 0.1229, 0.0545, 0.7554], ["O", 0.2128, 0.7713, 0.5104], ["O", 0.2763, 0.0625, 0.9548], ["Zr", 0.1073, 0.2627, 0.8414], ["Er", 0.3506, 0.266, 0.6662], ["O", 0.6956, 0.8588, 0.7778], ["O", 0.0328, 0.0383, 0.4932], ["O", 0.5996, 0.3895, 0.5537], ["O", 0.9228, 0.6171, 0.8901], ["O", 0.4446, 0.3918, 0.7726], ["Zr", 0.3947, 0.4004, 0.5589], ["O", 0.4137, 0.7353, 0.6461], ["O", 0.39, 0.8581, 0.869], ["O", 0.3753, 0.1693, 0.7343], ["O", 0.1144, 0.9364, 0.9013], ["Zr", 0.9234, 0.4503, 0.7659], ["O", 0.6652, 0.7624, 0.593], ["O", 0.9299, 0.8571, 0.8552], ["O", 0.1737, 0.8545, 0.606], ["Zr", 0.2477, 0.5006, 0.8827], ["O", 0.418, 0.0809, 0.6384], ["O", 0.1022, 0.3087, 0.7774], ["Zr", 0.6357, 0.1619, 0.9086], ["Er", 0.0758, 0.439, 0.6645], ["O", 0.7077, 0.7454, 0.5011], ["Er", 0.4447, 0.2234, 0.8174], ["O", 0.3856, 0.8841, 0.4668], ["O", 0.5242, 0.7405, 0.8114], ["O", 0.7477, 0.5117, 0.7626], ["O", 0.8782, 0.0882, 0.7693], ["O", 0.2741, 0.2751, 0.5937], ["O", 0.0206, 0.5338, 0.4926], ["Zr", 0.3213, 0.6452, 0.6895], ["O", 0.5516, 0.2317, 0.9597], ["O", 0.9296, 0.0695, 0.676], ["O", 0.3834, 0.871, 0.9849], ["Zr", 0.3824, 0.0623, 0.5749], ["O", 0.6868, 0.514, 0.6748], ["O", 0.7425, 0.0418, 0.9505], ["O", 0.8712, 0.8795, 0.4638], ["Zr", 0.5973, 0.4399, 0.7351], ["Zr", 0.3445, 0.7245, 0.8248], ["Er", 0.5712, 0.1198, 0.7221], ["Zr", 0.7744, 0.665, 0.6448], ["O", 0.1945, 0.6746, 0.8725], ["O", 0.5736, 0.302, 0.6865], ["O", 0.4233, 0.5797, 0.8728], ["O", 0.3831, 0.3708, 0.993], ["O", 0.7222, 0.5066, 0.9421], ["O", 0.6647, 0.777, 0.8787], ["O", 0.9425, 0.5931, 0.657], ["Zr", 0.6444, 0.3932, 0.6275], ["O", 0.8117, 0.2438, 0.8948], ["O", 0.2465, 0.1263, 0.8479], ["O", 0.6937, 0.0289, 0.6707], ["O", 0.0174, 0.1793, 0.9539], ["O", 0.7311, 0.2146, 0.4896], ["O", 0.5778, 0.008, 0.4977], ["Zr", 0.5501, 0.773, 0.7441], ["O", 0.0427, 0.3904, 0.5868], ["O", 0.8752, 0.3757, 0.4568], ["O", 0.2555, 0.5264, 0.5504], ["O", 0.8914, 0.8895, 0.9813], ["Er", 0.543, 0.8982, 0.6429], ["O", 0.6323, 0.0481, 0.5833], ["Zr", 0.1195, 0.2242, 0.5613], ["O", 0.5364, 0.691, 0.9577], ["Er", 0.8217, 0.9191, 0.7166], ["O", 0.8365, 0.9445, 0.566], ["O", 0.4803, 0.02, 0.7956], ["O", 0.1662, 0.7602, 0.6992], ["Er", 0.32, 0.7251, 0.578], ["O", 0.8917, 0.3499, 0.8231], ["O", 0.1977, 0.2785, 0.5028], ["Er", 0.3102, 0.977, 0.7527], ["Zr", 0.0184, 0.1757, 0.7184], ["O", 0.4972, 0.5986, 0.7233], ["O", 0.4891, 0.0603, 0.8857], ["O", 0.9578, 0.6037, 0.8001], ["Er", 0.8036, 0.7122, 0.8248], ["O", 0.3893, 0.3905, 0.4725], ["O", 0.2117, 0.0571, 0.5556], ["O", 0.2465, 0.5751, 0.7993], ["O", 0.7184, 0.5328, 0.8577], ["Er", 0.9258, 0.0512, 0.9114], ["Zr", 0.6405, 0.5885, 0.5413], ["Zr", 0.0456, 0.755, 0.8964], ["O", 0.8867, 0.3784, 0.9767], ["O", 0.4579, 0.4033, 0.6211], ["Er", 0.0502, 0.9197, 0.5515], ["O", 0.4534, 0.2098, 0.5409], ["Zr", 0.0216, 0.9674, 0.8046], ["Zr", 0.2891, 0.0017, 0.8935], ["O", 0.6746, 0.7723, 0.6901], ["Zr", 0.6377, 0.2055, 0.5437], ["O", 0.1865, 0.8592, 0.8069], ["O", 0.2977, 0.4526, 0.6988], ["O", 0.4741, 0.5948, 0.5602], ["O", 0.0915, 0.5153, 0.7341]]}, "structure_after_r2scan": {"lattice_angstrom": [[10.88, 0.0, 0.0], [0.0, 10.88, 0.0], [0.0, 0.0, 30.301]], "sites_fractional": [["Si", 0.9704, 0.9942, 0.4512], ["Si", 0.2742, 0.2867, 0.4542], ["Si", 0.9786, 0.4767, 0.445], ["Si", 0.2697, 0.7881, 0.459], ["Si", 0.5013, 0.9738, 0.4535], ["Si", 0.769, 0.2736, 0.4437], ["Si", 0.4885, 0.4787, 0.4428], ["Si", 0.7726, 0.7717, 0.4481], ["Si", 0.1311, 0.3761, 0.4042], ["Si", 0.381, 0.1268, 0.4131], ["Si", 0.1237, 0.8824, 0.4098], ["Si", 0.3669, 0.6325, 0.4102], ["Si", 0.6218, 0.37, 0.3986], ["Si", 0.8719, 0.1263, 0.4022], ["Si", 0.627, 0.8716, 0.4029], ["Si", 0.8767, 0.6267, 0.4043], ["Si", 0.0043, 0.2493, 0.3591], ["Si", 0.2519, 0.0049, 0.3631], ["Si", 0.0053, 0.7536, 0.3608], ["Si", 0.2518, 0.5061, 0.3601], ["Si", 0.4954, 0.2415, 0.3589], ["Si", 0.7485, 0.9999, 0.3581], ["Si", 0.4969, 0.7457, 0.3603], ["Si", 0.7495, 0.5031, 0.3583], ["Si", 0.125, 0.125, 0.3142], ["Si", 0.375, 0.375, 0.3142], ["Si", 0.125, 0.625, 0.3142], ["Si", 0.375, 0.875, 0.3142], ["Si", 0.625, 0.125, 0.3142], ["Si", 0.875, 0.375, 0.3142], ["Si", 0.625, 0.625, 0.3142], ["Si", 0.875, 0.875, 0.3142], ["Si", 0.0, 0.0, 0.2693], ["Si", 0.25, 0.25, 0.2693], ["Si", 0.0, 0.5, 0.2693], ["Si", 0.25, 0.75, 0.2693], ["Si", 0.5, 0.0, 0.2693], ["Si", 0.75, 0.25, 0.2693], ["Si", 0.5, 0.5, 0.2693], ["Si", 0.75, 0.75, 0.2693], ["Si", 0.125, 0.375, 0.2244], ["Si", 0.375, 0.125, 0.2244], ["Si", 0.125, 0.875, 0.2244], ["Si", 0.375, 0.625, 0.2244], ["Si", 0.625, 0.375, 0.2244], ["Si", 0.875, 0.125, 0.2244], ["Si", 0.625, 0.875, 0.2244], ["Si", 0.875, 0.625, 0.2244], ["Si", 0.0, 0.25, 0.1795], ["Si", 0.25, 0.0, 0.1795], ["Si", 0.0, 0.75, 0.1795], ["Si", 0.25, 0.5, 0.1795], ["Si", 0.5, 0.25, 0.1795], ["Si", 0.75, 0.0, 0.1795], ["Si", 0.5, 0.75, 0.1795], ["Si", 0.75, 0.5, 0.1795], ["Si", 0.125, 0.125, 0.1346], ["Si", 0.375, 0.375, 0.1346], ["Si", 0.125, 0.625, 0.1346], ["Si", 0.375, 0.875, 0.1346], ["Si", 0.625, 0.125, 0.1346], ["Si", 0.875, 0.375, 0.1346], ["Si", 0.625, 0.625, 0.1346], ["Si", 0.875, 0.875, 0.1346], ["Si", 0.0003, 0.0036, 0.0891], ["Si", 0.2472, 0.2485, 0.0889], ["Si", 0.9998, 0.4996, 0.0866], ["Si", 0.2468, 0.7498, 0.0894], ["Si", 0.5069, 0.9964, 0.0899], ["Si", 0.7481, 0.2507, 0.0902], ["Si", 0.5003, 0.5031, 0.089], ["Si", 0.7496, 0.7461, 0.0881], ["Si", 0.1197, 0.3667, 0.0404], ["Si", 0.3817, 0.123, 0.0475], ["Si", 0.1284, 0.8814, 0.044], ["Si", 0.3659, 0.6206, 0.044], ["Si", 0.6308, 0.3803, 0.0446], ["Si", 0.869, 0.1262, 0.0446], ["Si", 0.6241, 0.8682, 0.0417], ["Si", 0.8707, 0.6235, 0.0396], ["Si", 0.9726, 0.2595, 0.9955], ["Si", 0.2856, 0.9801, 0.0017], ["Si", 0.9821, 0.7771, 0.0014], ["Si", 0.2698, 0.4687, 0.998], ["Si", 0.4851, 0.2706, 0.0053], ["Si", 0.7703, 0.9787, 0.9991], ["Si", 0.4752, 0.7578, 0.0], ["Si", 0.7689, 0.4718, 0.9924], ["O", 0.4735, 0.9226, 0.7095], ["Zr", 0.233, 0.4081, 0.761], ["O", 0.1331, 0.2386, 0.6794], ["O", 0.6237, 0.1984, 0.7703], ["Zr", 0.5746, 0.6024, 0.9003], ["O", 0.9453, 0.8356, 0.756], ["O", 0.1713, 0.5859, 0.6277], ["O", 0.4186, 0.8867, 0.5757], ["O", 0.9908, 0.6937, 0.5693], ["O", 0.9637, 0.1054, 0.8454], ["O", 0.0397, 0.7183, 0.9571], ["Zr", 0.5374, 0.9064, 0.8469], ["O", 0.6933, 0.0227, 0.8528], ["Zr", 0.755, 0.1733, 0.8178], ["Zr", 0.0417, 0.7325, 0.6377], ["O", 0.7069, 0.2277, 0.6021], ["Zr", 0.8389, 0.4292, 0.8854], ["Zr", 0.0755, 0.5352, 0.5542], ["O", 0.0541, 0.3897, 0.8797], ["O", 0.5809, 0.2454, 0.8534], ["O", 0.9081, 0.3213, 0.7059], ["Er", 0.0743, 0.6865, 0.7595], ["Zr", 0.7114, 0.8838, 0.5406], ["Zr", 0.8149, 0.0655, 0.6182], ["O", 0.2303, 0.4978, 0.947], ["O", 0.8725, 0.8042, 0.6534], ["O", 0.3299, 0.7619, 0.7468], ["O", 0.2601, 0.3478, 0.8324], ["O", 0.5917, 0.5263, 0.4765], ["O", 0.9523, 0.153, 0.5904], ["O", 0.7253, 0.5161, 0.5895], ["O", 0.1121, 0.0489, 0.7564], ["O", 0.2093, 0.7675, 0.5084], ["O", 0.2532, 0.0509, 0.9562], ["Zr", 0.0876, 0.2495, 0.8393], ["Er", 0.33, 0.2582, 0.6631], ["O", 0.6905, 0.8202, 0.7717], ["O", 0.0178, 0.0529, 0.4972], ["O", 0.5682, 0.3685, 0.5493], ["O", 0.9064, 0.6034, 0.8846], ["O", 0.4228, 0.378, 0.7675], ["Zr", 0.3689, 0.3688, 0.5523], ["O", 0.3978, 0.7254, 0.6445], ["O", 0.3563, 0.841, 0.8694], ["O", 0.3587, 0.1568, 0.7313], ["O", 0.0907, 0.9265, 0.8994], ["Zr", 0.9028, 0.4301, 0.7621], ["O", 0.6681, 0.7563, 0.5862], ["O", 0.9138, 0.8361, 0.8486], ["O", 0.1575, 0.8361, 0.6023], ["Zr", 0.2344, 0.4852, 0.8822], ["O", 0.4156, 0.0785, 0.6393], ["O", 0.0754, 0.2978, 0.7752], ["Zr", 0.6186, 0.1459, 0.908], ["Er", 0.0548, 0.4227, 0.6608], ["O", 0.7127, 0.7308, 0.4968], ["Er", 0.4321, 0.2127, 0.8095], ["O", 0.3888, 0.88, 0.4684], ["O", 0.4932, 0.7427, 0.808], ["O", 0.7229, 0.4721, 0.7576], ["O", 0.8619, 0.0756, 0.7678], ["O", 0.2538, 0.2435, 0.5909], ["O", 0.0261, 0.5276, 0.4918], ["Zr", 0.3025, 0.6355, 0.6874], ["O", 0.5456, 0.2242, 0.9597], ["O", 0.92, 0.0471, 0.6751], ["O", 0.3775, 0.867, 0.9852], ["Zr", 0.3473, 0.0529, 0.5787], ["O", 0.656, 0.5049, 0.6691], ["O", 0.7362, 0.0337, 0.9499], ["O", 0.8685, 0.8819, 0.4691], ["Zr", 0.5687, 0.4334, 0.7284], ["Zr", 0.3145, 0.7194, 0.8197], ["Er", 0.5502, 0.1124, 0.7119], ["Zr", 0.7549, 0.6482, 0.6405], ["O", 0.1712, 0.6516, 0.8674], ["O", 0.5456, 0.2941, 0.6816], ["O", 0.406, 0.5631, 0.8725], ["O", 0.3816, 0.3707, 0.9904], ["O", 0.7135, 0.4979, 0.942], ["O", 0.6379, 0.7585, 0.876], ["O", 0.9223, 0.5727, 0.6511], ["Zr", 0.6131, 0.3818, 0.6208], ["O", 0.7928, 0.2287, 0.8932], ["O", 0.2266, 0.1195, 0.8505], ["O", 0.6814, 0.0166, 0.6688], ["O", 0.0082, 0.1789, 0.9526], ["O", 0.724, 0.2173, 0.4906], ["O", 0.5914, 0.9988, 0.4969], ["Zr", 0.532, 0.7659, 0.7402], ["O", 0.0407, 0.379, 0.5836], ["O", 0.8738, 0.3742, 0.4577], ["O", 0.2553, 0.5145, 0.5468], ["O", 0.8867, 0.8876, 0.9822], ["Er", 0.5341, 0.8882, 0.6378], ["O", 0.6442, 0.0169, 0.5805], ["Zr", 0.0916, 0.2035, 0.5546], ["O", 0.5251, 0.6832, 0.9575], ["Er", 0.8016, 0.8987, 0.7126], ["O", 0.8658, 0.9335, 0.5678], ["O", 0.4419, 0.0028, 0.7992], ["O", 0.1416, 0.7377, 0.6948], ["Er", 0.3153, 0.7126, 0.5776], ["O", 0.8672, 0.3358, 0.8209], ["O", 0.2112, 0.2728, 0.5032], ["Er", 0.2977, 0.9692, 0.7503], ["Zr", 0.0027, 0.1604, 0.7169], ["O", 0.4753, 0.593, 0.7214], ["O", 0.471, 0.033, 0.8927], ["O", 0.9231, 0.5944, 0.7909], ["Er", 0.7809, 0.6975, 0.8246], ["O", 0.3902, 0.3833, 0.4701], ["O", 0.1755, 0.0377, 0.5588], ["O", 0.2298, 0.5697, 0.7897], ["O", 0.6982, 0.5185, 0.8568], ["Er", 0.9181, 0.0512, 0.9129], ["Zr", 0.6309, 0.583, 0.537], ["Zr", 0.028, 0.7424, 0.8925], ["O", 0.8796, 0.3731, 0.9776], ["O", 0.4257, 0.3901, 0.6155], ["Er", 0.0572, 0.8804, 0.5425], ["O", 0.4359, 0.1737, 0.5386], ["Zr", 0.0009, 0.9551, 0.8011], ["Zr", 0.2687, 0.992, 0.8946], ["O", 0.6516, 0.7612, 0.6837], ["Zr", 0.6195, 0.1812, 0.5409], ["O", 0.1648, 0.8396, 0.8032], ["O", 0.2804, 0.4433, 0.6949], ["O", 0.4707, 0.6041, 0.5562], ["O", 0.0689, 0.4986, 0.7296]]}, "definitions": "The barrier for holes is the channel's valence edge less the insulator's, and that for electrons is the insulator's conduction edge less the channel's. By our own rule, the glass's valence edge passes over one filled level for every 20 anions, which in oxides usually puts it 0.2 to 0.7 eV under the highest, and with nitrogen can put it further. Its conduction edge passes over up to as many empty levels that are spread over fewer than ten atoms.", "run_times": ["r²SCAN and HSE06 on the channel's crystal in our DFT code (8 atoms): 26 s on 16 vCPUs (Intel Xeon).", "melt, quench and vibrations of the glass with PET-MAD, 6 runs (97 atoms): 1,962 to 2,021 s each on 4 vCPUs (AMD EPYC).", "r²SCAN relaxation of the glass in our DFT code, 6 runs (97 atoms): 93 to 653 s each on 16 vCPUs (AMD EPYC, Intel Xeon).", "levels of the glass in our DFT code, once with HSE06 and twice with dielectric-dependent PBE0, 6 runs (97 atoms): 244 to 417 s each on 16 vCPUs (AMD EPYC, Intel Xeon).", "melt and quench of the insulator on the channel with PET-MAD, 10 runs (218 atoms): 455 to 1,350 s each on 16 vCPUs (AMD EPYC, Intel Xeon).", "r²SCAN relaxation of the stack in our DFT code, 10 runs (218 atoms): 136 to 282 s each on 16 vCPUs (AMD EPYC, Intel Xeon)."]}